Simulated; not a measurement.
{"formula": "RuO2", "space_group": "P4_2/mnm", "property": "Raman spectrum", "method": {"name": "harmonic modes at Γ, from force constants by displacements in r²SCAN", "program": "The DFT code, with our own scripts for the modes and their symmetries", "known_error": "In our tests on 8 metals, half of 23 measured Raman lines were met within 2.1%, but three were 13 to 15% off."}, "notes": ["The lines' areas aren't calculated.", "Scattering by magnons is left out.", "The k-points can move a metal's low modes far: in our tests a denser mesh raised one by half in one metal, and made a large imaginary one real in another.", "The remaining notes are on the crystal's structure and ground state.", "Without a U, r²SCAN can turn an insulating oxide or halide with moments into a metal.", "r²SCAN can give a metal moments that are too large, or that the real one lacks, and can choose the wrong order."], "caution": "Some of these results are doubtful; see the notes after them.", "structure": {"cell": {"a": 4.497, "c": 3.11}, "sites": [["Ru", "2a", 0, 0, 0], ["O", "4f", 0.3045, 0.3045, 0]], "relaxed_in": "r²SCAN", "starting_structure": "a measured one from the Crystallography Open Database"}, "values": {"lines_allowed_by_symmetry": 4, "strongest_line_cm-1": null, "strongest_line_percent_of_area": null, "strongest_line_efficiency_1e-9_per_cm_per_sr": null, "total_efficiency_1e-9_per_cm_per_sr": null, "lines": [{"frequency_cm-1": 178, "symmetry": "B1g", "kinetic_energy_and_motion": "O 100%"}, {"frequency_cm-1": 523, "symmetry": "Eg", "kinetic_energy_and_motion": "O 100%; stretches Ru–O"}, {"frequency_cm-1": 662, "symmetry": "A1g", "kinetic_energy_and_motion": "O 100%; stretches Ru–O"}, {"frequency_cm-1": 709, "symmetry": "B2g", "kinetic_energy_and_motion": "O 100%; stretches Ru–O"}], "optical_modes_by_where_symmetry_allows_them": {"Raman": "A1g + B1g + B2g + Eg", "infrared": "A2u + 3Eu", "neither Raman nor infrared": "A2g + 2B1u"}}, "measured": ["The measured highest Raman-active phonon that isn't an LO mode is 716 cm⁻¹, by Raman spectroscopy, on a single crystal (quoted by Angermann et al., arXiv:2310.18319, 2023).", "A measured frequency includes anharmonicity, which a harmonic one leaves out, and a mode that the measurement doesn't see can lie higher."], "ground_state": {"method": "r²SCAN", "program": "dft", "energy_above_hull_meV_per_atom": 0, "magnetic_order": "antiferromagnetic"}, "notes_on_the_results": {"notes": ["This crystal's measured lines, matched by symmetry and order, are as quoted by ud din et al. (arXiv:2610.21163).", "In r²SCAN the crystal has no gap, so any laser would be in resonance.", "Its harmonic spectrum, by frozen waves, isn't settled, since shifts of the atoms by about 0.003 Å changed the energy or the moments by more than harmonic forces allow. So its stability isn't known, and the same may have spoilt the numbers here.", "The remaining notes are on the crystal's structure and ground state.", "The ground state leaves out spin–orbit coupling, which is strong on Ru, and can change or remove the moments, and with them the order and any gap."]}, "run_times": {"this_property": ["r²SCAN finite-difference Γ-point phonons with their ground state (6 atoms, 1,408 k-points, spin-polarised): 3.4 min on 16 vCPUs (Intel Xeon)."]}}